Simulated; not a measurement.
{"formula": "FePt3", "space_group": "P6_3/mmc", "property": "magnetic ground state among collinear orders", "method": {"name": "r²SCAN", "program": "dft", "known_error": "On metals of V to Ni other than oxides and halides in our tests, it told rightly whether a magnet has a net moment or is an antiferromagnet in 82 of 96, made strong magnets' net moments 14% too large on average, and gave moments to 13 of 22 that have no magnetic order. Its competing phases and elements may have used any of our builds. Put on one zero, their energies agreed within 0.13 meV per atom in nine of ten, but about one magnetic run in fifty ended in another state."}, "notes": ["The moments are spins alone, and a site's is that within a sphere whose radius is about 0.4 of its atom's shortest bond.", "The values with spin–orbit coupling rest on a further run, with no atom moved and the spins started along c. All the others leave it out.", "Moments that are too large can reverse the polarisation's sign, as they do in iron.", "r²SCAN puts the magnetic metals Cr, Fe and Co too low in energy beside many of their compounds, so one that has been made can seem unstable, most of all where that element is among its competing phases.", "In our tests r²SCAN made most magnetic metals' net moments too large, a few by over half. A weak moment can be several times too large, and even a large one may not be real."], "caution": "Some of these results are doubtful; see the notes after them.", "structure": {"cell": {"a": 5.527, "c": 4.454}, "sites": [["Fe", "2c", "1/3", "2/3", 0.25], ["Pt", "6h", 0.832, 0.664, 0.25]], "relaxed_in": "r²SCAN", "starting_structure": "a calculated one from the Alexandria database"}, "values": {"magnetic_order": "ferromagnetic", "kind_of_order_is_decided_in_this_method": true, "net_moment_μB_per_formula_unit": 4.94, "magnetisation_T": 0.98, "site_moments_μB": {"Fe": 3.56, "Pt": 0.52}, "spin_polarisation_at_fermi_level_percent": -27, "with_spin_orbit": {"sizes_of_spin_moments_μB": {"Fe": 3.54, "Pt": 0.48}, "net_spin_moment_μB_per_formula_unit": 4.83}, "without_it_on_the_same_k_points": {"sizes_of_spin_moments_μB": {"Fe": 3.56, "Pt": 0.52}, "net_spin_moment_μB_per_formula_unit": 4.95}, "list_of_orders": [{"order": "parallel spins", "energy_meV_per_magnetic_atom": 0}, {"order": "spins opposed in 1/3 of the Fe–Fe pairs at 3.89 Å, 2/3 at 5.53 Å and 2/3 at 6.76 Å", "energy_meV_per_magnetic_atom": 62}, {"order": "spins opposed in 1/3 of the Fe–Fe pairs at 3.89 Å, 2/3 at 5.53 Å and all at 6.76 Å", "energy_meV_per_magnetic_atom": 75}, {"order": "spins opposed in 2/3 of the Fe–Fe pairs at 3.89 Å, 2/3 at 5.53 Å and none at 6.76 Å", "energy_meV_per_magnetic_atom": 78}, {"order": "spins opposed in all of the Fe–Fe pairs at 3.89 Å, none at 5.53 Å and all at 6.76 Å", "energy_meV_per_magnetic_atom": 146}]}, "measured": ["Measured on FePt3 (Pm-3m): ordered moment 3.3 μB (for Fe, in the phase with alternating ferromagnetic (110) sheets, on a bulk sample).", "Measured on FePt3 (Cu3Au type, Pm-3m): ordered moment 3.3 μB (for Fe, 0 K, saturation moment).", "Measured on FePt3 (Pm-3m): ordered moment 3.3 μB (for Fe, neutron diffraction).", "Measured on Pt3Fe (disordered, Fm-3m): saturation moment per atom 1 μB (disordered by plastic deformation, 24.9 at.% Fe).", "Measured on FePt3 (disordered fcc, Fm-3m): saturation moment per atom 1 μB (disordered by cold working, low temperature).", "Measured on Fe0.25Pt0.75 (alloy, Fm-3m): saturation moment per atom 0.94 μB (4.2 K, magnetization)."], "ground_state": {"method": "r²SCAN", "program": "dft", "energy_above_hull_meV_per_atom": 48}, "notes_on_the_results": {"notes": ["By their coarse meshes of k-points, the list's energies can be several meV off.", "The polarisation is averaged over about 0.1 eV, and is negative since it favours the minority spin.", "The crystal lies 48 meV per atom above another structure of this formula, a measured one (COD 9013737) in space group Pm-3m.", "This is the lowest state found from nine collinear starts. The list's distances and energies, per Fe, are from rougher runs with fewer k-points, on the structure relaxed from parallel spins. With the two compared states relaxed and with the full k-points, the best other state of short period (spins opposed in 1/3 of the pairs at 3.89 Å, 2/3 at 5.53 Å and all at 6.76 Å) lies 66 meV per Fe higher. An order that turns over less often, as with two layers up and two down, or unevenly, as with one spin in four, lies closer to parallel spins, at +52 meV per Fe with the full k-points, but isn't counted as the best other state. The list leaves out further states, from +109 up."]}}